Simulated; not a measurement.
{"formula": "La4Al", "space_group": "C2/m", "property": "plasma frequency and Fermi velocity", "method": {"name": "r²SCAN", "program": "The DFT code and BoltzTraP2 26.3.1", "known_error": "In our tests on 28 metals, its plasma frequencies missed the measured ones by 13% in the median and were mostly too high, most of all in the magnets Fe and FeSn, at 1.7 and 2.6 times the measured."}, "notes": ["BoltzTraP2 interpolated the bands from 3588 irreducible k-points. The sums over the Fermi surface are at 300 K, without spin–orbit coupling. The plasma frequency is Drude's, unscreened. All electrons are taken to have one mean free path λ, which isn't calculated. Correlations that make electrons heavier are left out.", "These are the figures of the magnetic order that is given, and can change much with that order.", "The remaining notes are on the crystal's structure and ground state.", "r²SCAN can give a metal moments that are too large, or that the real one lacks, and can choose the wrong order."], "values": {"plasma_frequency_eV": 2.32, "rms_fermi_velocity_1e5_m_per_s": 2.85, "resistivity_times_mean_free_path_1e-16_ohm_m2": 28.1, "lowest_plasma_frequency_eV": 2.03, "highest_plasma_frequency_eV": 2.69, "resistivity_times_mean_free_path_along_best_axis_1e-16_ohm_m2": 22.3, "resistivity_times_mean_free_path_along_worst_axis_1e-16_ohm_m2": 36.1, "spin_polarisation_of_current_percent": -2}, "structure": {"cell": {"a": 12.183, "b": 5.422, "c": 10.557, "beta": 109.11}, "sites": [["La", "4i", 0.019, 0, 0.3387], ["La", "4i", 0.1246, 0, 0.0072], ["La", "4i", 0.3279, 0, 0.8006], ["La", "4i", 0.3371, 0, 0.4474], ["Al", "4i", 0.397, 0, 0.1647]], "relaxed_in": "r²SCAN", "starting_structure": "a calculated one from the Alexandria database"}, "ground_state": {"method": "r²SCAN", "program": "dft", "energy_above_hull_meV_per_atom": 46, "magnetic_order": "ferromagnetic"}, "notes_on_the_results": {"notes": ["The plasma frequency is 2.69 eV at 10° from a, 2.19 along b and 2.03 at 10° from the normal to the ab plane, with a root mean square of 2.32.", "The resistivity times λ is 22.3 × 10⁻¹⁶ Ω m² at 11° from a, 29.1 along b and 36.1 at 11° from the normal to the ab plane, with a harmonic mean of 28.1.", "The mean plasma frequency is 1.62 eV for the majority spin and 1.66 eV for the minority spin, which add in squares. In these sums the two spins have 0.32 and 0.52 states per eV and atom, with root-mean-square velocities of 3.22 and 2.59 × 10⁵ m/s. With one relaxation time, the current's spin polarisation is 2%, in favour of the minority spin."]}, "run_times": {"this_property": ["r²SCAN single point with band energies, 13 runs (10 atoms, 288 k-points, spin-polarised): from 49 s (bands at 516 k-points) to 2.0 min (bands at 897 k-points) on 16 vCPUs, summing to 18 min.", "BoltzTraP2, band interpolation and Boltzmann transport, 4 runs (10 atoms, 17 bands): from 4 s (69 irreducible k-points) to 11 s (1,357 irreducible k-points) on 4 vCPUs (AMD EPYC), summing to 25 s.", "BoltzTraP2, band interpolation and Boltzmann transport (10 atoms, 17 bands, 3,588 irreducible k-points): 34 s on 32 vCPUs (Intel Xeon).", "Together these used 5.2 vCPU-hours."]}}